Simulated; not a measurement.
{"formula": "BiAuO3", "space_group": "Pnma", "property": "lattice thermal conductivity", "of": {"temperature_K": 600}, "method": {"name": "the phonons' Boltzmann equation with three-phonon, four-phonon and isotope scattering, and wave-like tunnelling between branches, on forces from r²SCAN+rVV10", "program": "The DFT code, phono3py 4.13 and FourPhonon 1.3, with our own scripts for the force constants", "known_error": "In our test of r²SCAN+rVV10 near 300 K on 14 crystals of layers or chains, and none of molecules, it was typically a factor of 1.4 from the measured value, and mostly too high."}, "notes": ["The crystal is taken as perfectly ordered, and any mixing of its elements on one kind of site, as in a solid solution, would usually lower the conductivity, and greatly if their masses differ widely.", "The conductivity is a mean over directions, for the perfect lattice as it is at 0 K, whether or not that survives to this temperature.", "The force constants were fitted to the forces in 70 randomly displaced supercells, with Born charges found by perturbation theory with r²SCAN.", "Across weak bonds the value is the least sure: in three layered crystals, other random supercells moved it by 11 to 24%, and the ratio of the best direction to the worst by up to 37%.", "The strongest bonds set the cubic forces' share, which says little of a loosely held atom.", "The carriers' medians are weighted by the heat that each mode carries, and that of the free path needn't be the product of the other two. These medians follow whichever modes still carry the heat, so more scattering can raise them.", "The carriers' speed along a direction is only its part that way, and the figures that name no direction are of the mean.", "Branches are counted from the lowest at each wavevector.", "The phonons' mesh has 441 wavevectors, and a listed mode's share of the heat is that of all its equivalent wavevectors together. The modes nearest Γ also stand for the longer waves that the mesh misses, so their shares, and those of the lowest frequencies, depend on the mesh.", "Tunnelling between branches is in the conductivity, and is left out of the shares of the heat and of the medians.", "Wavevectors q are in the reciprocal axes of the conventional cell.", "The vibrations are calculated without spin–orbit coupling, which can shift them with such heavy atoms.", "The remaining notes are on the crystal's structure and ground state.", "In our tests on compounds of Rh, Ir, Pd, Pt or Au with oxygen or a halogen, the gap in r²SCAN+rVV10 was typically 30 to 50% narrower than HSE06's, which may itself be too wide."], "caution": "Some of these results are doubtful; see the notes after them.", "structure": {"cell": {"a": 7.458, "b": 6.935, "c": 5.59}, "sites": [["Bi", "4c", 0.0915, 0.25, 0.4824], ["Au", "4a", 0, 0, 0], ["O", "4c", 0.4291, 0.25, 0.657], ["O", "8d", 0.1212, 0.5467, 0.6875]], "relaxed_in": "r²SCAN+rVV10", "starting_structure": "a calculated one from the Alexandria database"}, "values": {"conductivity_W_per_m_K": 3.2, "conductivity_by_axis_W_per_m_K": {"a": 1.2, "b": 4.7, "c": 3.6}, "isotopically_pure_conductivity_W_per_m_K": 3.2, "conductivity_in_100_nm_grains_W_per_m_K": 2.6, "conductivity_by_axis_within_one_100_nm_grain_W_per_m_K": {"a": 1.0, "b": 4.0, "c": 2.9}, "frequency_below_which_heat_is_carried_in_100_nm_grains_cm-1": {"50%": 50, "90%": 178}, "percent_of_heat_by_the_lowest_three_branches_in_100_nm_grains": 48, "lattice_thermal_diffusivity_mm2_per_s": 1.2, "isochoric_heat_capacity_MJ_per_m3_K": 2.7, "heat_carriers": {"median_free_path_nm": 15, "median_speed_km_per_s": 1.9, "median_lifetime_ps": 7.2, "percent_of_heat_capacity_that_carries_half_the_heat": 2.0}, "heat_carriers_along_the_best_direction": {"median_speed_km_per_s": 1.7, "median_lifetime_ps": 6.3, "percent_of_heat_capacity_that_carries_half_the_heat": 1.5}, "heat_carriers_along_the_worst_direction": {"median_speed_km_per_s": 1.1, "median_lifetime_ps": 8.3, "percent_of_heat_capacity_that_carries_half_the_heat": 0.48}, "frequency_below_which_heat_is_carried_cm-1": {"50%": 45, "90%": 154}, "percent_of_heat_by_frequency_cm-1": {"0 to 50": 57, "50 to 100": 23, "100 to 150": 10, "150 to 200": 2, "200 to 250": 0, "250 to 300": 1, "300 to 350": 1, "350 to 400": 1, "over 400": 4}, "percent_of_heat_by_branch": {"1": 18, "2": 23, "3": 13, "4": 13, "5": 5, "6": 2, "7 to 60": 26}, "modes_that_carry_the_most_heat": [{"branch": 3, "at": "q = (0, 0, 1/9)", "equivalent_wavevectors": 2, "frequency_cm-1": 24, "speed_km_per_s": 3.5, "lifetime_ps": 38, "percent_of_heat": 2.0}, {"branch": 4, "at": "q = (1/7, 1/7, 1/9)", "equivalent_wavevectors": 8, "frequency_cm-1": 38, "speed_km_per_s": 3.5, "lifetime_ps": 10, "percent_of_heat": 1.7}, {"branch": 3, "at": "q = (1/7, 0, 1/9)", "equivalent_wavevectors": 4, "frequency_cm-1": 26, "speed_km_per_s": 3.1, "lifetime_ps": 23, "percent_of_heat": 1.6}, {"branch": 2, "at": "q = (0, 1/7, 0)", "equivalent_wavevectors": 2, "frequency_cm-1": 16, "speed_km_per_s": 2.3, "lifetime_ps": 62, "percent_of_heat": 1.5}, {"branch": 2, "at": "q = (1/7, 1/7, 0)", "equivalent_wavevectors": 4, "frequency_cm-1": 17, "speed_km_per_s": 2.1, "lifetime_ps": 44, "percent_of_heat": 1.5}, {"branch": 2, "at": "q = (1/7, 1/7, 1/9)", "equivalent_wavevectors": 8, "frequency_cm-1": 24, "speed_km_per_s": 2.2, "lifetime_ps": 22, "percent_of_heat": 1.4}, {"branch": 4, "at": "q = (0, 1/7, 1/9)", "equivalent_wavevectors": 4, "frequency_cm-1": 36, "speed_km_per_s": 3.7, "lifetime_ps": 13, "percent_of_heat": 1.3}, {"branch": 2, "at": "q = (0, 0, 1/9)", "equivalent_wavevectors": 2, "frequency_cm-1": 15, "speed_km_per_s": 2.3, "lifetime_ps": 59, "percent_of_heat": 1.3}], "heat_capacity_weighted_anharmonic_linewidth_percent_of_frequency": 4.9, "cubic_forces_at_classical_thermal_displacements_percent_of_harmonic": 21, "four_phonon_percent_of_heat_carrying_phonons_scattering": 10, "tunnelling_percent_of_conductivity": 13}, "ground_state": {"method": "r²SCAN+rVV10", "program": "dft", "energy_above_hull_meV_per_atom": 40, "magnetic_order": "none"}, "notes_on_the_results": {"notes": ["The conductivity would be 10% higher without four-phonon scattering, and 1% lower in the relaxation-time approximation.", "Our own correction for the longest sound waves, which phono3py's mesh samples poorly, gives 8% of the conductivity.", "The grains' walls are taken to scatter every phonon. The conductivity in grains includes 0.41 W/(m K) of tunnelling, which was calculated again with the walls' scattering added to the modes' widths. The values by axis within one grain include tunnelling.", "Tunnelling isn't calculated again for the mean values without four-phonon scattering and with one isotope of each element, but is held at 0.41 W/(m K).", "By the fitted force constants, the lowest optical mode at Γ is 18 cm⁻¹, moving the atoms mostly along c, with 46% of its kinetic energy on Bi, 44% on Au and 10% on O; and the lowest mode of the waves that double the cell, at q = (1/2, 0, 0), is 19 cm⁻¹, moving the atoms mostly along c, with 46% of its kinetic energy on Bi, 44% on Au and 10% on O. Under 40 cm⁻¹ the fit can be off by tens of cm⁻¹, and can hide a weak instability. A mode can be low because its atoms are heavy, so these shares needn't show which atom is held most loosely.", "At 600 K its phonons are strongly damped. Heat then also shifts their frequencies, which is left out, and can change the value by a third or more.", "A separate calculation of its harmonic spectrum, by frozen waves, found no imaginary mode at its own wavevectors.", "The remaining notes are on the crystal's structure and ground state.", "Another structure of this formula, one built by analogy with a form of LaAuO₃, in space group Pbcm, lies 34 meV per atom below the crystal."]}, "run_times": {"this_property": ["Drawing of randomly displaced supercells: 3 s on 4 vCPUs (AMD EPYC).", "r²SCAN+rVV10 single point, 74 runs: from 11 s (60 atoms, 2×2×2 k-mesh) to 91 s (100 atoms, 9 k-points) on 16 vCPUs, summing to 46 min.", "r²SCAN DFPT permittivity and Born charges with their ground state (20 atoms, 72 k-points, further k-points of its own for the field's response): 61 s on 4 vCPUs (AMD EPYC 9R45).", "phono3py and FourPhonon, phonon Boltzmann transport with three-phonon scattering and randomly sampled four-phonon processes, after a fit of force constants to given forces (20 atoms, 441 three-phonon q-points): 3.4 min on 16 vCPUs (Intel Xeon).", "Together these used 13 vCPU-hours."]}}